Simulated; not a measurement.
{"formula": "C9H10O4", "space_group": "P2_1", "property": "refractive index and optical absorption", "method": {"name": "r²SCAN+rVV10 by independent particles, moved to HSE06's gap, without excitons, local fields, phonons or spin–orbit coupling", "program": "dft", "known_error": "In our tests on three crystals of molecules or rare-gas atoms the refractive index was 6 to 9% too high, partly because their relaxed cells are denser than the measured ones."}, "notes": ["Local fields, which are strong in a molecule or a molecular ion, would lower the index most along its bonds, and can halve the birefringence, though they hardly changed a carbonate's.", "The onsets rest on HSE06's gap, which is too narrow in such crystals, and leave out excitons, which lower a real edge and so take back much of that error, or reverse it. In our two tests, that gap lay 0.3 and 0.4 eV above the measured edge of absorption.", "Coordinates of k are in the reciprocal axes of the conventional cell.", "The remaining notes are on the crystal's structure and ground state.", "In a crystal of molecules, the gap in r²SCAN+rVV10 was typically 35 to 45% narrower than by G₀W₀ in our tests."], "structure": {"cell": {"a": 6.094, "b": 11.279, "c": 6.634, "beta": 114.58}, "sites": [["C", "2a", 0.0132, 0, 0.4033], ["C", "2a", 0.0379, 0.067, 0.7565], ["C", "2a", 0.079, 0.5019, 0.4363], ["C", "2a", 0.2241, 0.0608, 0.4386], ["C", "2a", 0.2477, 0.1297, 0.7913], ["C", "2a", 0.3428, 0.1245, 0.6335], ["C", "2a", 0.328, 0.8094, 0.0496], ["C", "2a", 0.3307, 0.7597, 0.6901], ["C", "2a", 0.402, 0.7158, 0.9253], ["H", "2a", 0.0312, 0.5697, 0.1172], ["H", "2a", 0.0469, 0.8561, 0.097], ["H", "2a", 0.1358, 0.7711, 0.6065], ["H", "2a", 0.2412, 0.4524, 0.4623], ["H", "2a", 0.2584, 0.4089, 0.8104], ["H", "2a", 0.2947, 0.0578, 0.3134], ["H", "2a", 0.308, 0.6332, 0.9263], ["H", "2a", 0.3854, 0.6941, 0.6002], ["H", "2a", 0.4191, 0.8441, 0.6915], ["H", "2a", 0.5076, 0.1706, 0.6579], ["O", "2a", 0.0966, 0.4379, 0.7909], ["O", "2a", 0.1034, 0.7951, 0.0197], ["O", "2a", 0.3455, 0.1961, 0.9817], ["O", "2a", 0.4598, 0.8894, 0.1584]], "relaxed_in": "r²SCAN+rVV10", "starting_structure": "a measured one from the Crystallography Open Database"}, "values": {"refractive_index_at_long_wavelengths": 1.68, "electronic_permittivity": 2.83, "refractive_index_at_589_nm": 1.72, "refractive_index_at_589_nm_by_polarisation": {"along b": 1.63, "at 45° from a": 1.74, "at 21° from c": 1.77}, "birefringence_at_long_wavelengths": 0.127, "birefringence_at_589_nm": 0.144, "abbe_number": 28, "onset_of_direct_absorption_at_1_per_μm_eV": 4.76, "onset_above_band_gap_eV": 0.0, "onset_of_direct_absorption_at_10_per_μm_eV": 4.78, "direct_absorption_at_589_nm_per_μm": 0, "efficiency_of_an_ideal_solar_cell_0.5_μm_thick_by_direct_absorption_percent": 0.0}, "ground_state": {"method": "r²SCAN+rVV10", "program": "dft", "energy_above_hull_meV_per_atom": 196, "magnetic_order": "none"}, "notes_on_the_results": {"notes": ["Every transition is moved up by 0.88 eV, which makes the least direct gap 4.76 eV, as in HSE06. That is also its band gap.", "The transition across r²SCAN+rVV10's least direct gap, at a point near k = (0.49, 0, −0.08), is weak: its Kane energy 2|p|²/m is 0.06 eV, as a mean over polarisations. The first transition at that point whose mean Kane energy is 1 eV or more lies 0.83 eV higher. But absorption is strong just above that gap, so the transition across the least direct gap doesn't describe the edge.", "The polarisations' onsets lie close together: their spread, from where one reaches 1 per μm to where all do, is 0.04 eV.", "Up to 12 eV, the mean ε₂, smoothed by 0.1 eV, has 6 peaks, of which the lowest in energy and the most prominent are 2.3 at 4.9 eV, 4.4 at 5.7 eV, 2.9 at 6.2 eV and 2.6 at 6.9 eV.", "The remaining notes are on the crystal's structure and ground state.", "Its volume ends 8% smaller than in the measured structure from which it began. The calculation leaves out thermal and zero-point expansion."]}, "run_times": {"this_property": ["HSE06 single point with band energies (46 atoms, 18 k-points, bands at 9 k-points): 57 s on 16 vCPUs (Intel Xeon).", "r²SCAN+rVV10 single point with independent-particle optics (46 atoms, 48 k-points, 175 bands, k·p interpolation between the k-points): 58 s on 16 vCPUs (Intel Xeon).", "r²SCAN+rVV10 single point with independent-particle optics (46 atoms, 48 k-points, 1 k-point for the optics, 68 empty bands): 41 s on 16 vCPUs (Intel Xeon).", "Together these used 42 vCPU-minutes."]}}